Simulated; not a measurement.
{"formula": "Na4Fe2O5", "space_group": "P2_1/c", "property": "surface energy and band edges", "of": {"face": "(0 0 1)", "termination": "2 Na, with 2 O at 0.19 Å beneath it as cut"}, "method": {"name": "r²SCAN+U (U = 2.5 eV on Fe) on a slab, with HSE06 for the band edges that are marked so", "program": "dft", "known_error": "Magnets with a gap are untested, and on ten faces of other crystals ionisation energies were on average 0.8 eV too low in r²SCAN and 0.4 eV off in HSE06, and up to 1.7 and 1.1 too low. No slab in those tests had a U."}, "notes": ["The slab was started in the crystal's magnetic order, and no other was tried at the face.", "The band edges are the crystal's own, and leave out the face's states in the gap.", "The moments are sizes, for each element's outermost atoms, however deep those lie. Each is within a sphere whose radius is about 0.4 of its atom's shortest bond, so a change in that bond at the face changes the value by that alone.", "The cut breaks 23.3 Na–O (2.24 to 2.80 Å) bonds per nm², for the two new faces together.", "With a U, the d or f electrons at a face may have several states, and no other was sought.", "The slab is bare and stoichiometric. A learned potential (PET-OMat) chose its cut and starting positions, from which r²SCAN+U relaxed it, with its middle held. A reconstruction may have been missed.", "The remaining notes are on the crystal's structure and ground state.", "In our tests on oxides, the gap in r²SCAN with a U missed measured ones by 0.5 eV on average, and was about as often too wide as too narrow.", "r²SCAN+U can choose the wrong magnetic order, or give one to a crystal that really has none."], "caution": "Some of these results are doubtful; see the notes after them.", "structure": {"cell": {"a": 9.084, "b": 5.669, "c": 12.959, "beta": 118.18}, "sites": [["Na", "4e", 0.1064, 0.1142, 0.1239], ["Na", "4e", 0.2006, 0.5924, 0.0382], ["Na", "4e", 0.3038, 0.0732, 0.9647], ["Na", "4e", 0.3717, 0.6196, 0.8669], ["Fe", "4e", 0.0416, 0.6144, 0.1987], ["Fe", "4e", 0.4557, 0.1589, 0.797], ["O", "4e", 0.0513, 0.2398, 0.9447], ["O", "4e", 0.0807, 0.6697, 0.8213], ["O", "4e", 0.2573, 0.5123, 0.241], ["O", "4e", 0.3903, 0.0645, 0.2025], ["O", "4e", 0.4676, 0.7396, 0.0519]], "relaxed_in": "r²SCAN+U (U = 2.5 eV on Fe)", "starting_structure": "a measured one from the Crystallography Open Database", "slab": {"atoms": 88, "thickness_A": 22.8, "surface_cell": {"a": 5.67, "b": 9.08, "gamma": 90.0}}}, "values": {"surface_energy_J_per_m2": 0.58, "ionisation_energy_eV": 3.98, "electron_affinity_eV": 1.21, "ionisation_energy_hse06_eV": 4.63, "electron_affinity_hse06_eV": 0.92, "gap_at_face_eV": 2.64, "empty_surface_states_below_conduction_bottom_eV": 0.13, "tensile_surface_stress_averaged_over_directions_N_per_m": 0.7, "outer_atoms_move_out_from_slab_middle_A": {"Na": {"least": -0.17, "greatest": 0.14}}, "moment_within_spheres_of_topmost_atoms_μB": {"Fe": 3.63}, "their_moment_within_spheres_in_the_crystal_μB": {"Fe": 3.64}}, "ground_state": {"method": "r²SCAN+U", "program": "dft", "energy_above_hull_meV_per_atom": 9, "magnetic_order": "antiferromagnetic"}, "notes_on_the_results": {"notes": ["The lowest of the face's empty states lies only 1.34 eV under the vacuum level, and so may reach well outside the face."]}, "run_times": {"this_property": ["The learned potential PET-OMat, first guess at the structure, which DFT may not use (44 atoms): 15 s on 4 vCPUs (AMD EPYC).", "The learned potential PET-OMat, screening and relaxations of candidate slabs, 4 runs: from 3.3 min (at most 96 atoms, 1 face) to 16 min (at most 200 atoms, 8 faces) on 16 vCPUs, summing to 28 min.", "r²SCAN+U relaxation in a fixed cell, 10 runs (spin-polarised, cell with vacuum): from 67 s (88 atoms, 6 k-points, 5 steps) to 7.1 min (132 atoms, 8 k-points, 7 steps) on 16 vCPUs, summing to 36 min.", "r²SCAN+U single point, 23 runs (spin-polarised): from 25 s (44 atoms, 6 k-points, cell with vacuum) to 15 min (132 atoms, 8 k-points, cell with vacuum) on 16 vCPUs, summing to 93 min.", "r²SCAN+U single point, 2 runs (132 atoms, 50 k-points, spin-polarised, cell with vacuum): 37 to 41 min each on 32 vCPUs (Intel Xeon).", "r²SCAN+U single point with band energies, 6 runs (spin-polarised): from 38 s (44 atoms, 12 k-points, bands at 1 k-point) to 20 min (132 atoms, 8 k-points, bands at 18 k-points, cell with vacuum) on 16 vCPUs (Intel Xeon), summing to 72 min.", "HSE06 single point, 6 runs (spin-polarised): from 1.7 min (44 atoms, 12 k-points) to 27 min (88 atoms, 6 k-points, cell with vacuum) on 16 vCPUs, summing to 68 min.", "Together these used 121 vCPU-hours.", "These runs were for 6 cuts of its faces together."]}}